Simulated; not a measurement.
{"formula": "Cu6ZnFe2Sn3S12", "space_group": "I-4", "property": "Mössbauer parameters", "of": {"nucleus": "119Sn"}, "method": {"name": "r²SCAN", "program": "dft", "known_error": "In our tests its isomer shifts missed 27 measured ones by 0.12 mm/s on average, and its splittings were typically a quarter off, and too large for tin(II)."}, "notes": ["The parameters are for atoms at rest. Velocities are for the γ ray of 23.87 keV. The splitting has the sign of eQVzz, for the excited level's tabulated quadrupole moment Q of −132 mb (Stone, IAEA, INDC(NDS)-0833, 2021). A site's number counts its element's sites in the structure's order.", "The hyperfine field rests on the calculated magnetic order, leaves out its orbital and dipolar parts, and isn't given as a value. At Sb in Pd₂MnSb it was 15% too large (Phys. Rev. C 13, OSTI 7362589).", "The isomer shift is against CaSnO₃ or SnO₂, from the density at the nucleus by a straight line that is fitted to the measured shifts of 27 sites. How well it ranks similar crystals hasn't been tested.", "Spin–orbit coupling is left out, which can move the gradients at and beside Sn. In our tests it moved some heavy elements' by next to nothing, and Bi's in Bi₂Se₃ by over half.", "The gradients are those of the magnetic state, whose order, uneven filling of the orbitals or slight distortion can give a site a gradient or an asymmetry that the structure's symmetry forbids.", "A range runs over a site's atoms, which the magnetic state makes differ.", "The remaining notes are on the crystal's structure and ground state.", "r²SCAN can choose the wrong magnetic order, or give one to a crystal that really has none."], "caution": "The crystal's structure or ground state is in some doubt; see the notes after the results.", "structure": {"cell": {"a": 5.389, "c": 32.693}, "sites": [["Cu", "2a", 0, 0, 0], ["Cu", "2c", 0, 0.5, 0.25], ["Cu", "4e", 0, 0, 0.3335], ["Cu", "4f", 0, 0.5, 0.5833], ["Zn", "2b", 0, 0, 0.5], ["Fe", "4e", 0, 0, 0.1667], ["Sn", "2d", 0, 0.5, 0.75], ["Sn", "4f", 0, 0.5, 0.0833], ["S", "8g", 0.2346, 0.2586, 0.9598], ["S", "8g", 0.2389, 0.7366, 0.2067], ["S", "8g", 0.2388, 0.7379, 0.8734]], "relaxed_in": "r²SCAN", "starting_structure": "a calculated one from the Materials Project"}, "values": {"sites": {"Sn1": {"isomer_shift_mm_per_s": 1.78, "quadrupole_splitting_mm_per_s": 0.05, "Vzz_1e21_V_per_m2": {"from": -0.59, "to": -0.52}, "asymmetry": 0, "Vzz_axis": "along c", "contact_hyperfine_field_T": null}, "Sn2": {"isomer_shift_mm_per_s": 1.71, "quadrupole_splitting_mm_per_s": -0.09, "Vzz_1e21_V_per_m2": 1.07, "asymmetry": {"from": 0.49, "to": 0.51}, "Vzz_axis": "at right angles to c", "contact_hyperfine_field_T": null}}, "mean_isomer_shift_mm_per_s": 1.74}, "ground_state": {"method": "r²SCAN", "program": "dft", "energy_above_hull_meV_per_atom": 17, "magnetic_order": "antiferromagnetic"}, "notes_on_the_results": {"notes": ["At Sn1 the calculation gives a contact hyperfine field of size 0.0 to 36.2 T.", "At Sn2 the calculation gives a contact hyperfine field of size 0.1 T.", "By Löwdin's projections, Sn1's valence shell holds 1.29 s and 1.96 p electrons, of which the p orbital along the axis of Vzz holds 0.66 electrons, and the two across it 0.65 each on average; Sn2's valence shell holds 1.27 s and 1.96 p electrons, of which the p orbital along the axis of Vzz holds 0.64 electrons, and the two across it 0.66 each on average. These counts move charge from anions to cations, so they compare only between sites with like neighbours, and to about 0.03 electron. In our tests an imbalance of under 0.2 electron followed the gradient poorly. In a few test crystals an s electron was worth about +3.6 mm/s of shift, and a p electron −0.4.", "The remaining notes are on the crystal's structure and ground state.", "Without a U, the gap in r²SCAN of a compound with moments on an open d shell can be several times too narrow."]}, "run_times": {"this_property": ["r²SCAN single point with electric field gradients (96 atoms, 50 k-points, spin-polarised): 18 min on 32 vCPUs (AMD EPYC).", "r²SCAN single point (96 atoms, 50 k-points, spin-polarised): 23 min on 32 vCPUs (AMD EPYC).", "Together these used 22 vCPU-hours."]}}